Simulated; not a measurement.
{"series": "On β-ZrF₄(100) with one added ZrF₄ unit, Al(CH₃)₂L hands one L to one Zr atom, and leaves with one of the surface's halogen atoms", "what_changes": "the ligand L", "about": "These values are gathered from the members' own records, and the series may have further members that aren't given here. A pair of members is compared in the methods that have both. The methods disagree on it if two put it in opposite orders, each by more than any stated margin, and it's otherwise too close to tell if one is within that margin. Signs are counted likewise. A percentage is null where the mean size is within the margin. Agreement between methods doesn't show that they're right.", "quantities": [{"quantity": "the largest rise on the whole way from the reactants to the products, any desorption included, in eV", "methods_and_checks": ["A model of a step in thermal atomic layer etching. Materials and reagents are varied systematically, so this pair needn't be a known or workable etch. A star marks what is bound to the surface. Each gas is the one written molecule, though some would condense or form dimers, as those of Al and Ga do strongly. Plane-wave PAW DFT on slabs in the DFT code, with no zero-point terms. A learned potential proposed the structures, r²SCAN+rVV10 converged them, and any other method is a single point on those. This sort missed our check against the temperatures at which chlorosilanes begin to exchange Cl for F on fluoride powders, which tests only an order. Over 14 cases, the path's highest point over the free reagent in r²SCAN+rVV10 put 16 of 22 like pairs (73%) in the measured order, where the mark was 75% and chance gives 50%. No other reagent or sort of surface was tested. Si(CH₃)₄, which doesn't react, lay above SiCl₄ on 5 of the 5 fluorides that have both values, where the mark was 5 of 6. No single step's measured barrier was found. RPBE has no dispersion term, so can put a state that dispersion binds, as it does a large adsorbed molecule, far too high. The methods' agreement is therefore also counted without it. A search with twice the effort and another seed led DFT to a highest saddle or a product over 0.1 eV lower in 8 of 28 repeated cases (by up to 1.19 eV), and to another sort of outcome in 3. On bare oxides alone, it found a lower one in 4 of 7. "], "members": [{"member": "CH₃", "note": "F* + Al(CH₃)₃ → CH₃* + AlF(CH₃)₂. Al goes to a terminal F of the same Zr atom. The Al–F bond is already made at the path's start, and its forming may have a barrier. In r²SCAN+rVV10 this path's own products lie 1.3 eV above the saddle. Its starting surface lies 0.1 eV above its lowest form. In r²SCAN+rVV10 it is the leaving molecule's desorption (with any later settling of the surface), after the exchange, from the most strongly bound state that was found, into which no path was calculated. Along the path alone it's 2.10 eV. ", "r²SCAN+rVV10": 2.46, "HSE06-D3(BJ)": 2.37, "rev-vdW-DF2": 2.03, "RPBE": 1.01, "ωB97M-V": 2.44}, {"member": "Cl", "note": "F* + AlCl(CH₃)₂ → Cl* + AlF(CH₃)₂. Al goes to a terminal F that isn't bonded to that Zr atom. The Al–F bond is already made at the path's start, and its forming may have a barrier. In r²SCAN+rVV10 this path's own products lie 1.4 eV above the saddle. Its starting surface lies 0.1 eV above its lowest form. In r²SCAN+rVV10 it is the leaving molecule's desorption (with any later settling of the surface), after the exchange, from the most strongly bound state that was found, into which no path was calculated. Along the path alone it's 2.04 eV. It runs up to products 0.2 eV above their lowest form. Its own record lists a doubt.", "r²SCAN+rVV10": 2.49, "HSE06-D3(BJ)": 2.33, "rev-vdW-DF2": 2.01, "RPBE": 0.75, "ωB97M-V": 2.46}], "agreement": {"margin": 0.03, "all methods but RPBE": {"on_each_member's_sign": {"agree": 2, "disagree": 0}, "on_each_pair's_order": {"agree": 0, "disagree": 0, "too_close_to_tell": 1}}, "all methods": {"on_each_member's_sign": {"agree": 2, "disagree": 0}, "on_each_pair's_order": {"agree": 0, "disagree": 0, "too_close_to_tell": 1}}, "HSE06-D3(BJ) against r²SCAN+rVV10": {"on_each_member's_sign": {"agree": 2, "disagree": 0}, "on_each_pair's_order": {"agree": 0, "disagree": 0, "too_close_to_tell": 1}, "mean_difference": -0.125, "mean_absolute_difference_as_percent_of_the_mean_size": 5.1, "mean_absolute_difference_in_changes_between_members_as_percent_of_their_mean_size": 233.3}, "rev-vdW-DF2 against r²SCAN+rVV10": {"on_each_member's_sign": {"agree": 2, "disagree": 0}, "on_each_pair's_order": {"agree": 0, "disagree": 0, "too_close_to_tell": 1}, "mean_difference": -0.455, "mean_absolute_difference_as_percent_of_the_mean_size": 18.4, "mean_absolute_difference_in_changes_between_members_as_percent_of_their_mean_size": 166.7}, "ωB97M-V against r²SCAN+rVV10": {"on_each_member's_sign": {"agree": 2, "disagree": 0}, "on_each_pair's_order": {"agree": 0, "disagree": 0, "too_close_to_tell": 1}, "mean_difference": -0.025, "mean_absolute_difference_as_percent_of_the_mean_size": 1.0, "mean_absolute_difference_in_changes_between_members_as_percent_of_their_mean_size": 33.3}, "RPBE against r²SCAN+rVV10": {"on_each_member's_sign": {"agree": 2, "disagree": 0}, "on_each_pair's_order": {"agree": 0, "disagree": 0, "too_close_to_tell": 1}, "mean_difference": -1.6, "mean_absolute_difference_as_percent_of_the_mean_size": 64.4, "mean_absolute_difference_in_changes_between_members_as_percent_of_their_mean_size": 966.7}}}, {"quantity": "the saddle's energy from the gas, in eV", "methods_and_checks": ["A model of a step in thermal atomic layer etching. Materials and reagents are varied systematically, so this pair needn't be a known or workable etch. A star marks what is bound to the surface. Each gas is the one written molecule, though some would condense or form dimers, as those of Al and Ga do strongly. Plane-wave PAW DFT on slabs in the DFT code, with no zero-point terms. A learned potential proposed the structures, r²SCAN+rVV10 converged them, and any other method is a single point on those. This sort missed our check against the temperatures at which chlorosilanes begin to exchange Cl for F on fluoride powders, which tests only an order. Over 14 cases, the path's highest point over the free reagent in r²SCAN+rVV10 put 16 of 22 like pairs (73%) in the measured order, where the mark was 75% and chance gives 50%. No other reagent or sort of surface was tested. Si(CH₃)₄, which doesn't react, lay above SiCl₄ on 5 of the 5 fluorides that have both values, where the mark was 5 of 6. No single step's measured barrier was found. RPBE has no dispersion term, so can put a state that dispersion binds, as it does a large adsorbed molecule, far too high. The methods' agreement is therefore also counted without it. A search with twice the effort and another seed led DFT to a highest saddle or a product over 0.1 eV lower in 8 of 28 repeated cases (by up to 1.19 eV), and to another sort of outcome in 3. On bare oxides alone, it found a lower one in 4 of 7. "], "members": [{"member": "CH₃", "note": "F* + Al(CH₃)₃ → CH₃* + AlF(CH₃)₂. Al goes to a terminal F of the same Zr atom. The Al–F bond is already made at the path's start, and its forming may have a barrier. In r²SCAN+rVV10 this path's own products lie 1.3 eV above the saddle. Its starting surface lies 0.1 eV above its lowest form.", "r²SCAN+rVV10": -1.06, "HSE06-D3(BJ)": -1.03, "rev-vdW-DF2": -0.83, "RPBE": -0.09, "ωB97M-V": -1.06}, {"member": "Cl", "note": "F* + AlCl(CH₃)₂ → Cl* + AlF(CH₃)₂. Al goes to a terminal F that isn't bonded to that Zr atom. The Al–F bond is already made at the path's start, and its forming may have a barrier. In r²SCAN+rVV10 this path's own products lie 1.4 eV above the saddle. Its starting surface lies 0.1 eV above its lowest form. Its own record lists a doubt. Its saddle is very loose, or another motion's.", "r²SCAN+rVV10": -1.22, "HSE06-D3(BJ)": -1.21, "rev-vdW-DF2": -1.0, "RPBE": -0.15, "ωB97M-V": -1.16}], "agreement": {"margin": 0.03, "all methods but RPBE": {"on_each_member's_sign": {"agree": 2, "disagree": 0}, "on_each_pair's_order": {"agree": 1, "disagree": 0}}, "all methods": {"on_each_member's_sign": {"agree": 2, "disagree": 0}, "on_each_pair's_order": {"agree": 1, "disagree": 0}}, "HSE06-D3(BJ) against r²SCAN+rVV10": {"on_each_member's_sign": {"agree": 2, "disagree": 0}, "on_each_pair's_order": {"agree": 1, "disagree": 0}, "mean_difference": 0.02, "mean_absolute_difference_as_percent_of_the_mean_size": 1.8, "mean_absolute_difference_in_changes_between_members_as_percent_of_their_mean_size": 12.5}, "rev-vdW-DF2 against r²SCAN+rVV10": {"on_each_member's_sign": {"agree": 2, "disagree": 0}, "on_each_pair's_order": {"agree": 1, "disagree": 0}, "mean_difference": 0.225, "mean_absolute_difference_as_percent_of_the_mean_size": 19.7, "mean_absolute_difference_in_changes_between_members_as_percent_of_their_mean_size": 6.3}, "ωB97M-V against r²SCAN+rVV10": {"on_each_member's_sign": {"agree": 2, "disagree": 0}, "on_each_pair's_order": {"agree": 1, "disagree": 0}, "mean_difference": 0.03, "mean_absolute_difference_as_percent_of_the_mean_size": 2.6, "mean_absolute_difference_in_changes_between_members_as_percent_of_their_mean_size": 37.5}, "RPBE against r²SCAN+rVV10": {"on_each_member's_sign": {"agree": 2, "disagree": 0}, "on_each_pair's_order": {"agree": 1, "disagree": 0}, "mean_difference": 1.02, "mean_absolute_difference_as_percent_of_the_mean_size": 89.5, "mean_absolute_difference_in_changes_between_members_as_percent_of_their_mean_size": 62.5}}}, {"quantity": "the adsorption energy, in eV", "methods_and_checks": ["A model of a step in thermal atomic layer etching. Materials and reagents are varied systematically, so this pair needn't be a known or workable etch. A star marks what is bound to the surface. Each gas is the one written molecule, though some would condense or form dimers, as those of Al and Ga do strongly. Plane-wave PAW DFT on slabs in the DFT code, with no zero-point terms. A learned potential proposed the structures, r²SCAN+rVV10 converged them, and any other method is a single point on those. This sort missed our check against the temperatures at which chlorosilanes begin to exchange Cl for F on fluoride powders, which tests only an order. Over 14 cases, the path's highest point over the free reagent in r²SCAN+rVV10 put 16 of 22 like pairs (73%) in the measured order, where the mark was 75% and chance gives 50%. No other reagent or sort of surface was tested. Si(CH₃)₄, which doesn't react, lay above SiCl₄ on 5 of the 5 fluorides that have both values, where the mark was 5 of 6. No single step's measured barrier was found. RPBE has no dispersion term, so can put a state that dispersion binds, as it does a large adsorbed molecule, far too high. The methods' agreement is therefore also counted without it. A search with twice the effort and another seed led DFT to a highest saddle or a product over 0.1 eV lower in 8 of 28 repeated cases (by up to 1.19 eV), and to another sort of outcome in 3. On bare oxides alone, it found a lower one in 4 of 7. "], "members": [{"member": "CH₃", "note": "F* + Al(CH₃)₃ → CH₃* + AlF(CH₃)₂. The gas is bound as an adduct, by its Al to the surface's F. Its starting surface lies 0.1 eV above its lowest form. In the adsorbed complex, from which the barrier counts, the gas is bonded to Zr25 and F143 and not to the reacting site. In r²SCAN+rVV10 0.12 eV of the barrier (28%) is its move from there to the path's start. Its bridging Al–C bond is already 17% longer than in the gas, and on the matching slab of Hf that pose makes the exchange as DFT relaxes it.", "r²SCAN+rVV10": -1.5, "HSE06-D3(BJ)": -1.41, "rev-vdW-DF2": -1.13, "RPBE": 0.07, "ωB97M-V": -1.45}, {"member": "Cl", "note": "F* + AlCl(CH₃)₂ → Cl* + AlF(CH₃)₂. The gas is bound as an adduct, by its Al to the surface's F. Its starting surface lies 0.1 eV above its lowest form. Its own record lists a doubt.", "r²SCAN+rVV10": -1.87, "HSE06-D3(BJ)": -1.74, "rev-vdW-DF2": -1.45, "RPBE": -0.09, "ωB97M-V": -1.89}], "agreement": {"margin": 0.03, "all methods but RPBE": {"on_each_member's_sign": {"agree": 2, "disagree": 0}, "on_each_pair's_order": {"agree": 1, "disagree": 0}}, "all methods": {"on_each_member's_sign": {"agree": 1, "disagree": 1}, "on_each_pair's_order": {"agree": 1, "disagree": 0}}, "HSE06-D3(BJ) against r²SCAN+rVV10": {"on_each_member's_sign": {"agree": 2, "disagree": 0}, "on_each_pair's_order": {"agree": 1, "disagree": 0}, "mean_difference": 0.11, "mean_absolute_difference_as_percent_of_the_mean_size": 6.5, "mean_absolute_difference_in_changes_between_members_as_percent_of_their_mean_size": 10.8}, "rev-vdW-DF2 against r²SCAN+rVV10": {"on_each_member's_sign": {"agree": 2, "disagree": 0}, "on_each_pair's_order": {"agree": 1, "disagree": 0}, "mean_difference": 0.395, "mean_absolute_difference_as_percent_of_the_mean_size": 23.4, "mean_absolute_difference_in_changes_between_members_as_percent_of_their_mean_size": 13.5}, "ωB97M-V against r²SCAN+rVV10": {"on_each_member's_sign": {"agree": 2, "disagree": 0}, "on_each_pair's_order": {"agree": 1, "disagree": 0}, "mean_difference": 0.015, "mean_absolute_difference_as_percent_of_the_mean_size": 2.1, "mean_absolute_difference_in_changes_between_members_as_percent_of_their_mean_size": 18.9}, "RPBE against r²SCAN+rVV10": {"on_each_member's_sign": {"agree": 1, "disagree": 1}, "on_each_pair's_order": {"agree": 1, "disagree": 0}, "mean_difference": 1.68, "mean_absolute_difference_as_percent_of_the_mean_size": 99.4, "mean_absolute_difference_in_changes_between_members_as_percent_of_their_mean_size": 56.8}}}, {"quantity": "the reaction energy, in eV", "methods_and_checks": ["A model of a step in thermal atomic layer etching. Materials and reagents are varied systematically, so this pair needn't be a known or workable etch. A star marks what is bound to the surface. Each gas is the one written molecule, though some would condense or form dimers, as those of Al and Ga do strongly. Plane-wave PAW DFT on slabs in the DFT code, with no zero-point terms. A learned potential proposed the structures, r²SCAN+rVV10 converged them, and any other method is a single point on those. This sort missed our check against the temperatures at which chlorosilanes begin to exchange Cl for F on fluoride powders, which tests only an order. Over 14 cases, the path's highest point over the free reagent in r²SCAN+rVV10 put 16 of 22 like pairs (73%) in the measured order, where the mark was 75% and chance gives 50%. No other reagent or sort of surface was tested. Si(CH₃)₄, which doesn't react, lay above SiCl₄ on 5 of the 5 fluorides that have both values, where the mark was 5 of 6. No single step's measured barrier was found. RPBE has no dispersion term, so can put a state that dispersion binds, as it does a large adsorbed molecule, far too high. The methods' agreement is therefore also counted without it. A search with twice the effort and another seed led DFT to a highest saddle or a product over 0.1 eV lower in 8 of 28 repeated cases (by up to 1.19 eV), and to another sort of outcome in 3. On bare oxides alone, it found a lower one in 4 of 7. "], "members": [{"member": "CH₃", "note": "F* + Al(CH₃)₃ → CH₃* + AlF(CH₃)₂. The surfaces before and after are each in the lowest form that was found with the ligand on that atom, and not the path's own. Any moves count from a rebuilt surface, 0.06 eV below the prepared one in r²SCAN+rVV10, in which the Zr atom has 6 F as neighbours. r²SCAN+rVV10 chose those forms, and in rev-vdW-DF2, RPBE and HSE06-D3(BJ) the path's own starting surface is lower.", "r²SCAN+rVV10": 0.3, "rev-vdW-DF2": 0.14, "RPBE": -0.33, "HSE06-D3(BJ)": 0.11, "ωB97M-V": 0.34}, {"member": "Cl", "note": "F* + AlCl(CH₃)₂ → Cl* + AlF(CH₃)₂. The surfaces before and after are each in the lowest form that was found with the ligand on that atom, and not the path's own. Any moves count from a rebuilt surface, 0.06 eV below the prepared one in r²SCAN+rVV10, in which the Zr atom has 6 F as neighbours. r²SCAN+rVV10 chose those forms, and in rev-vdW-DF2, RPBE and HSE06-D3(BJ) the path's own starting surface is lower, and in RPBE the path's own product is lower. Its own record lists a doubt.", "r²SCAN+rVV10": 0.04, "rev-vdW-DF2": 0.04, "RPBE": 0.12, "HSE06-D3(BJ)": 0.04, "ωB97M-V": 0.07}], "agreement": {"margin": 0.03, "all methods but RPBE": {"on_each_member's_sign": {"agree": 2, "disagree": 0}, "on_each_pair's_order": {"agree": 1, "disagree": 0}}, "all methods": {"on_each_member's_sign": {"agree": 1, "disagree": 1}, "on_each_pair's_order": {"agree": 0, "disagree": 1}}, "rev-vdW-DF2 against r²SCAN+rVV10": {"on_each_member's_sign": {"agree": 2, "disagree": 0}, "on_each_pair's_order": {"agree": 1, "disagree": 0}, "mean_difference": -0.08, "mean_absolute_difference_as_percent_of_the_mean_size": 47.1, "mean_absolute_difference_in_changes_between_members_as_percent_of_their_mean_size": 61.5}, "HSE06-D3(BJ) against r²SCAN+rVV10": {"on_each_member's_sign": {"agree": 2, "disagree": 0}, "on_each_pair's_order": {"agree": 1, "disagree": 0}, "mean_difference": -0.095, "mean_absolute_difference_as_percent_of_the_mean_size": 55.9, "mean_absolute_difference_in_changes_between_members_as_percent_of_their_mean_size": 73.1}, "ωB97M-V against r²SCAN+rVV10": {"on_each_member's_sign": {"agree": 2, "disagree": 0}, "on_each_pair's_order": {"agree": 1, "disagree": 0}, "mean_difference": 0.035, "mean_absolute_difference_as_percent_of_the_mean_size": 20.6, "mean_absolute_difference_in_changes_between_members_as_percent_of_their_mean_size": 3.8}, "RPBE against r²SCAN+rVV10": {"on_each_member's_sign": {"agree": 1, "disagree": 1}, "on_each_pair's_order": {"agree": 0, "disagree": 1}, "mean_difference": -0.275, "mean_absolute_difference_as_percent_of_the_mean_size": 208.8, "mean_absolute_difference_in_changes_between_members_as_percent_of_their_mean_size": 273.1}}}]}